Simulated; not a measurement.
{"formula": "B4C", "space_group": "Cm", "property": "point defect", "of": {"defect": "F on C's site", "site": ["C", "2a", 0.8176, 0, 0.701]}, "method": {"name": "HSE06 supercell at one k-point, with the atoms relaxed from where r²SCAN left them after a search in PBEsol, and corrected for its size, with r²SCAN's changes of energy in a larger supercell of 315 atoms", "program": "VASP 6.6.1, with our DFT code for the band gap and the permittivities, and pydefect 0.10.1 for the correction", "known_error": "This sort of defect wasn't checked systematically, but donors' levels deeper than 0.1 eV were 0.3 eV from measured ones on average, and anion vacancies' 0.5 eV; those tests had no larger supercell and no relaxation in the hybrid. This method failed a later check on impurities of many sorts, though it would have passed without the cases in Ge. It missed 11 of 52 measured levels, and we allowed at most a fifth. With each missed one put at a band edge, it was off by 17% of the gap on average, and a guess of mid-gap by 24%. That leaves out 54 more, which it hadn't settled or hadn't been run for. Of the 33 in hosts other than Ge it missed 2, and was off by 9%, against that guess's 24%."}, "notes": ["Only the nearest neighbours are listed, so longer bonds may be left out. An element's sites are numbered in the order in which the structure lists them.", "The remaining notes are on the crystal's structure and ground state.", "The gap in r²SCAN is typically 20 to 30% too narrow, by our tests."], "caution": "Some of these results are doubtful; see the notes after them.", "structure": {"cell": {"a": 8.753, "b": 5.594, "c": 5.045, "beta": 118.8}, "sites": [["B", "2a", 0, 0, 0], ["B", "2a", 0.1853, 0, 0.6569], ["B", "2a", 0.3835, 0, 0.6313], ["B", "2a", 0.694, 0, 0.8085], ["B", "4b", 0.0249, 0.1625, 0.324], ["B", "4b", 0.1327, 0.2567, 0.1186], ["B", "4b", 0.251, 0.2543, 0.5142], ["B", "4b", 0.3567, 0.161, 0.3041], ["C", "2a", 0.1965, 0, 0.9945], ["C", "2a", 0.5729, 0, 0.9234], ["C", "2a", 0.8176, 0, 0.701]], "relaxed_in": "r²SCAN", "starting_structure": "a calculated one from the Alexandria database"}, "values": {"host_band_gap_eV": 3.79, "stable_charges": [1, -1], "transition_levels": [{"charges": "+1/-1", "above_valence_band_eV": 1.84, "below_conduction_band_eV": 1.95}]}, "ground_state": {"method": "r²SCAN", "program": "our DFT code", "energy_above_hull_meV_per_atom": 0, "magnetic_order": "none"}, "notes_on_the_results": {"notes": ["Charges from +3 to −1 were calculated, in a supercell of 120 atoms whose images lie 10.1 Å apart. There, at one mean-value k-point, away from Γ, VASP relaxed 92 defect structures with PBEsol, and then, with r²SCAN, the best at each charge that the defect held. A relaxation stops, often at its first step in the second functional, once it is predicted to gain under 4 meV more in the first or 8 meV in the second, and that gain is counted. One that runs out of steps may have up to 50 meV left. The size correction (after Kumagai and Oba) uses a static permittivity of 7.3 to 8.2 by axis. Each of three sites of C had its own search through the charges. The numbers here are for the site C3, on which the defect costs least in r²SCAN, to within 0.05 eV, at a charge of −1.", "VASP then relaxed the perfect cell and five of the defect's structures in HSE06, on the same lattice. The perfect cell's atoms hardly moved. The valence-band top is the perfect cell's highest level, moved by r²SCAN's step from its k-point to the true top. The gap of 3.79 eV is HSE06's by our DFT code on r²SCAN's structure, less the 0.01 eV by which relaxing narrowed it at the cell's k-point.", "With r²SCAN, VASP also relaxed the states that are stable or nearly so in a larger supercell, of 315 atoms whose images lie 13.3 Å apart, and corrected them likewise. That changed their energies by +0.03 eV at +3, −0.02 eV at +2, −0.06 eV at +1, −0.04 eV at 0 and −0.06 eV at −1. HSE06 wasn't run in that cell, and its energies at those charges are given the same changes.", "As the Fermi level rises through the gap, the defect's charge goes from +1 to −1. (+1/−1) lies 1.84 eV above the valence-band top and 1.95 eV below the conduction-band bottom. It takes more than one electron at once (negative U), and there the charge 0 lies 0.11 eV higher.", "Counting from the valence-band top, the study from r²SCAN's energies, in HSE06's gap of 3.80 eV on r²SCAN's structure, has (+3/+1) at 0.07 eV; (+1/−1) at 1.84 eV.", "At a charge of +1, it has 2 B at 1.47 to 1.54 Å, where C had 4 B at 1.43 to 1.61 Å (of which 2 B are now 2.22 to 2.26 Å away), and lies 0.7 Å off the site. At a charge of −1, it has 1 B at 1.35 Å, where C had 4 B at 1.43 to 1.61 Å (of which 3 B are now 2.09 to 2.19 Å away), and lies 1.0 Å off the site.", "At a charge of +3 it can rearrange, but the best such structure that was found misses being stable by 0.04 eV where it comes nearest: it has 3 B at 1.61 to 1.71 Å, where C had 4 B at 1.43 to 1.61 Å (of which 1 B is now 2.45 Å away), and one B atom has moved 1.4 Å off its site.", "The defect's own relaxation in HSE06 gained 0.01 eV at +3, 0.01 eV at +2, 0.01 eV at +1, 0.01 eV at 0 and 0.01 eV at −1.", "The following capture's numbers are only for information, and aren't settled, since one of its two states isn't counted as stable. At a charge of 0 the defect can capture a hole from the valence-band top, which frees 1.95 eV. The atoms then move, by 3.5 amu^½ Å in mass-weighted distance, and give 1.42 eV to phonons, so the emission peaks at 0.52 eV. Of that relaxation, 0.02 eV is the correction for the cell's size, mostly for the ions' polarisation beyond it. The motion and its forces are only those within the cell. By the forces that set off that motion, the phonons' mean energy is 55 meV, and so the Huang–Rhys factor is 26. That makes the band 0.66 eV wide at half its height in the cold, and 0.74 eV at 300 K. The two states' parabolas cross 0.05 eV up, which is the classical barrier to capture without light. Any error in HSE06's gap passes into these energies. This capture is at the level (+1/0), 1.95 eV above the valence-band top and 1.84 eV below the conduction-band bottom. That isn't among the levels above, since the state at a charge of 0 misses being stable by 0.11 eV where it comes nearest. In that state, with one unpaired electron and 63% of the atoms' spin on three B, it has 1 B at 1.36 Å, where C had 4 B at 1.43 to 1.61 Å (of which 3 B are now 2.09 to 2.17 Å away), and lies 0.9 Å off the site.", "The levels on the other sites are only for information, and are from r²SCAN's energies in the first supercell, counted from HSE06's valence-band top. On C2 it costs 0.11 eV more in mid-gap, and has (+1/−1) at 1.86 eV. On C1 it costs 0.80 eV more in mid-gap, and has (+2/+1) at 0.22 eV; (+1/0) at 1.23 eV; (0/−1) at 1.97 eV; (−1/−2) at 3.16 eV; (−2/−3) at 3.56 eV.", "HSE06 often makes so wide a gap too narrow, by a few tenths of an eV or, in the widest, by over 2 eV, so levels may lie further from one edge or both than is given, and one just inside the true gap may be missed.", "The functionals r²SCAN, HSE06 and DD-RSH-CAM agree that this defect can turn positive (a donor level) or negative (an acceptor level), but not on its charges: in r²SCAN and DD-RSH-CAM it is stable at a charge of +3, +1 and −1; in HSE06 at +1 and −1. A level counts here however deep it is, and needn't dope the crystal. Further charges may be stable in r²SCAN and DD-RSH-CAM. Of the levels that can be compared, (+1/−1) differs most: r²SCAN, HSE06 and DD-RSH-CAM put it 48%, 49% and 48% of the way up their gaps, and differ by 1% of the gap. These results aren't independent: each hybrid starts from r²SCAN's structures and spins and tries no other charge, and r²SCAN takes HSE06's band edges."]}, "run_times": {"this_property": ["Our DFT code, r²SCAN single point (15 atoms, 80 k-points): 5 s on 4 vCPUs (AMD EPYC).", "Our DFT code, HSE06 single point with band energies (15 atoms, 60 k-points, bands at 4 k-points): 23 s on 16 vCPUs (AMD EPYC).", "Our DFT code, r²SCAN single point with band energies (15 atoms, 180 k-points, bands at 4 k-points): 7 s on 4 vCPUs (AMD EPYC).", "Our DFT code, r²SCAN DFPT Γ-point phonons, permittivity and Born charges with their ground state (15 atoms, 80 k-points, further k-points of its own for the field's response): 17 s on 16 vCPUs (AMD EPYC).", "pydefect, finite-size charge corrections, 105 runs: 2 to 5 s each on 4 vCPUs, summing to 4.5 min.", "Its runs, timed or not, include those on the perfect crystal, and the semilocal search for the defect's structures."]}}